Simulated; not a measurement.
{"formula": "BaRh2GaGe", "space_group": "I4mm", "property": "electric field gradients and quadrupole couplings", "method": {"name": "r²SCAN", "program": "dft", "known_error": "In our tests on 74 crystals, 83 quadrupole couplings of various elements lay typically 10% from the measured ones, and within 25% four times in five, though small ones can be far off."}, "notes": ["The gradients are for atoms at rest. Vzz is the tensor's principal value of largest size. A coupling is the size of eQVzz/h, for the isotope's tabulated quadrupole moment Q (Stone, IAEA, INDC(NDS)-0833, 2021)."], "caution": "Some of these results are doubtful; see the notes after them.", "structure": {"cell": {"a": 4.294, "c": 11.458}, "sites": [["Ba", "2a", 0, 0, 0], ["Rh", "4b", 0, 0.5, 0.2462], ["Ga", "2a", 0, 0, 0.3505], ["Ge", "2a", 0, 0, 0.6475]], "relaxed_in": "r²SCAN", "starting_structure": "a calculated one from the Open Quantum Materials Database"}, "values": {"sites": {"Ba": {"Vzz_1e21_V_per_m2": -16.5, "asymmetry": 0.0, "isotope": "137Ba", "quadrupole_coupling_size_MHz": 94.3, "highest_NQR_line_MHz": 47.1}, "Rh": {"Vzz_1e21_V_per_m2": 2.42, "asymmetry": 0.06}, "Ga": {"Vzz_1e21_V_per_m2": 4.99, "asymmetry": 0.0, "Vzz_axis": "along c", "isotope": "69Ga", "quadrupole_coupling_size_MHz": 20.6, "highest_NQR_line_MHz": 10.3}, "Ge": {"Vzz_1e21_V_per_m2": 4.8, "asymmetry": 0.0, "isotope": "73Ge", "quadrupole_coupling_size_MHz": 22.8, "highest_NQR_line_MHz": 3.79}}}, "ground_state": {"method": "r²SCAN", "program": "dft", "energy_above_hull_meV_per_atom": 10, "magnetic_order": "none"}, "notes_on_the_results": {"notes": ["By Löwdin's projections, Ga's p orbital along the axis of Vzz holds 0.70 electrons, and the two across it 0.71 each on average. These counts move charge from anions to cations, so they compare only between sites with like neighbours, and to about 0.03 electron. In our tests an imbalance of under 0.2 electron followed the gradient poorly.", "At Ba, Rh and Ge, a coarser mesh of k-points may change the gradient by up to a quarter, or by 0.04 × 10²¹ V/m² where it is small."]}, "run_times": {"this_property": ["r²SCAN single point with electric field gradients, 2 runs (5 atoms): 29 s (1,944 k-points) and 54 s (4,000 k-points) on 4 vCPUs (AMD EPYC).", "r²SCAN single point (5 atoms, 864 k-points): 24 s on 4 vCPUs (AMD EPYC).", "Together these used 7.1 vCPU-minutes."]}}